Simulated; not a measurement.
{"step": "RuI* → Ru* + I*", "face": "Ru(0001)", "about": "Part of a network of reactions for the thermal atomic layer deposition of Ru on itself. The slab was cut from the crystal at rev-vdW-DF2's lattice (a = 2.711, c = 4.276 Å), and is 6.4 Å thick, with its lowest 50% of atoms held. In rev-vdW-DF2's tests of this slab with Cl, CO and an adatom, a finer k-mesh than the energies' moved an energy of adsorption by up to 0.01 eV (0.5%), a wider cell (where the site was the same) by 0.01 eV (0.6%), and more held layers by 0.07 eV (3.3%), where the percentages are of those energies' mean size.", "method": "Plane-wave PAW DFT in our DFT code. rev-vdW-DF2 made the structures and vibrations, from starts that learned potentials proposed, and r²SCAN+rVV10, optB88-vdW and RPBE are single points on those structures. optB88-vdW is close kin to rev-vdW-DF2, so their agreement shows little, and RPBE has no dispersion, so it binds large fragments too weakly. A star marks what is adsorbed. Each fragment is alone in its cell on a clean face, where a film that grows is crowded and rough. Energies are electronic, with no zero-point energy unless they say so. The slab is Ru64, with its lowest 32 atoms held, in a cell of 1.02 nm² by 22.5 Å, with a dipole correction. Its k-mesh is 2×2 shifted for structures and 3×3 shifted for energies, which are extrapolated from a Gaussian smearing of 0.2 eV. Each energy had a search for lower electronic states. rev-vdW-DF2's also tested for a magnet, and the other methods have spin only where it found one. Wavenumbers are with the slab held still, so by the reduced mass the stretch of a bond to one of its atoms is too low, by up to about half where that atom is much the lighter. Reactants and products are each at their lowest found, and apart, from runs that aren't among those timed here. Atoms count as bonded within 1.22 times the sum of their covalent radii plus 0.1 Å, and hollows of different stacking aren't told apart.", "search": "The learned potential PET-MAD began 18 scans and 40 guesses with the bonds half made, and refined the lowest, which it also tried at 24 other places. Another learned potential climbed from 32 copies of the lowest tops. DFT tried 3 of the lowest paths, and a lower one may exist. Moves between sites and conformers are taken to be faster than the step. One calculator jumped between all these structures, which is the likely cause of any warning on its trajectory's energy.", "known_errors": ["Against 15 barriers of small molecules on Ru, Rh, Ir and NiAl, derived from measurements (three are those of functionals that match molecular beams, one of them RPBE), the mean absolute error was 0.41 eV (46% of the mean size) in rev-vdW-DF2, 0.50 (55%) in r²SCAN+rVV10, 0.35 (39%) in optB88-vdW and 0.16 (18%) in RPBE. On average rev-vdW-DF2 put the 7 from the gas 0.56 eV (77%) too low, the 5 splittings on the surface 0.29 eV (31%) too low and the 3 recombinations 0.28 eV (22%) too high. In rev-vdW-DF2, 29 differences between them of over 0.2 eV (0.87 on average) were 58% off, and 86% had the right sign. So rev-vdW-DF2 missed our pass mark (0.2 eV and 25%, with differences under 50% off and 85% right in sign). RPBE met it. Trends between faces are barely tested. No measured case had a halogen, a precursor or a large ligand, or was on Mo or a silicide.", "In all 26 whole reactions that were checked against tabulated enthalpies (of metal halides, carbonyls and RuO₄), all four methods put the way from the gaseous precursor to the film too far uphill, by a mean 1.6 to 1.9 eV a molecule (47% to 57% of the mean size). Their spread doesn't show this error, and how it's shared among the steps is unknown.", "A random 162 steps were searched again on PET-MAD alone, about three times as hard and from another seed. In rev-vdW-DF2 its top was over 0.1 eV lower (about 14% of a typical barrier) in 24, and that much higher in 11. Only 10 of the lower ones were converged saddles that lead to the products, and those were at most 0.5 eV lower.", "As a test of the program alone, VASP made r²SCAN+rVV10 single points on the same structures for 1099 steps of smaller fragments without spin. Its barriers differed from our DFT code's by a mean 0.004 eV (0.6% of their mean size), and by at most 0.03."], "outcome": "The top is a saddle that was converged on DFT's forces, with a negative curvature along its mode. DFT relaxations from its two sides gave the structures before and after it. Those could stop at 0.05 eV/Å, so either may be a shelf and no true minimum. The Ru–I distance is already 3.49 Å in the minimum before this saddle, which is past what counts as a bond. ", "reaction_energy_eV": {"rev-vdW-DF2": -0.55, "r²SCAN+rVV10": -0.57, "optB88-vdW": -0.49, "RPBE": -0.47, "range": "0.10 eV, 19% of their mean size (0.08 eV without RPBE)", "signs": "agree"}, "in_rev-vdW-DF2": {"apart": {"RuI*": "Ru to 3 Ru; I to 1 Ru", "Ru*": "Ru to 3 Ru", "I*": "I to 3 Ru"}, "along_the_path": {"before": {"eV_against_the_top_on_the_structures_mesh": -0.18, "parting_Ru1–I2_Å": 3.49, "bonded": "Ru to 3 Ru; I to 3 Ru"}, "top": {"eV_against_the_top_on_the_structures_mesh": 0.0, "parting_Ru1–I2_Å": 3.01, "bonded": "Ru to 3 Ru; I to 2 Ru"}, "after": {"eV_against_the_top_on_the_structures_mesh": -0.44, "parting_Ru1–I2_Å": 4.23, "bonded": "Ru to 3 Ru; I to 3 Ru"}}, "at_the_top": {"bonds_to_the_slab_Å": {"Ru1–Ru(s)": [2.35, 2.37, 2.47], "I2–Ru(s)": [2.74, 2.77]}, "own_bonds_Å": {"Ru1–I2": 3.01}, "bader_charge_e": -0.2, "bader_charges_e": {"Ru1": -0.01, "I2": -0.19}, "work_function_eV": {"clean": 5.3, "with_it": 4.72}, "d_band_centre_of_the_bonded_atoms_when_clean_eV": -1.46, "largest_move_of_a_slab_atom_Å": 0.17, "wavenumbers_cm-1": "34i 50 88 110 125 203", "structure_Å": "Ru1 0.00 0.00 1.74; I2 -2.08 -2.06 2.44; Ru(s) -1.56 -0.86 0.03; Ru(s) 1.38 -0.89 0.05; Ru(s) -0.10 1.68 0.07; Ru(s) -2.82 -3.19 0.01"}}, "doubts": ["Some of these results are doubtful; see the notes after them."], "notes_on_the_results": {"doubts": ["RuI* has a pose 0.17 eV lower in rev-vdW-DF2 that counts as broken, though its Ru–I distance is only 3.49 Å, so its energy depends on where a bond is taken to end."]}, "run_times": ["a search for a fragment's poses with the learned potential PET-MAD (66 atoms): 127 s on 16 vCPUs (AMD EPYC).", "a search for a step's saddles with the learned potential PET-MAD (66 atoms): 381 s on 16 vCPUs (AMD EPYC).", "rev-vdW-DF2 search for a saddle and its ends in our DFT code, with the learned potential PET-MAD choosing the steps, 3 runs (66 atoms): 303 to 1,458 s each on 16 vCPUs (AMD EPYC).", "rev-vdW-DF2 relaxation of a slab in our DFT code (64 atoms): 29 s on 16 vCPUs (AMD EPYC).", "rev-vdW-DF2 single point on a slab in our DFT code, with a search for lower electronic states, 3 runs (64 to 66 atoms): 16 to 313 s each on 16 vCPUs (AMD EPYC).", "r²SCAN+rVV10 single point on a slab in our DFT code, with a search for lower electronic states, 2 runs (64 to 66 atoms): 130 to 191 s each on 16 vCPUs (AMD EPYC).", "optB88-vdW single point on a slab in our DFT code, with a search for lower electronic states, 2 runs (64 to 66 atoms): 32 to 56 s each on 16 vCPUs (AMD EPYC).", "RPBE single point on a slab in our DFT code, with a search for lower electronic states, 2 runs (64 to 66 atoms): 24 to 51 s each on 16 vCPUs (AMD EPYC).", "searches for saddles and their ends with a learned potential, and not DFT (66 atoms): 17 s on one shared H100.", "rev-vdW-DF2 force constants of an adsorbate by finite differences in our DFT code (66 atoms): 180 s on 16 vCPUs (AMD EPYC)."]}